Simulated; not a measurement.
{"formula": "Cs2GaP3O10", "space_group": "P2_1/c", "property": "electric field gradients and quadrupole couplings", "method": {"name": "r²SCAN", "program": "dft", "known_error": "In our tests on 74 crystals, 83 quadrupole couplings of various elements lay typically 10% from the measured ones, and within 25% four times in five, though small ones can be far off."}, "notes": ["The gradients are for atoms at rest. Vzz is the tensor's principal value of largest size. A coupling is the size of eQVzz/h, for the isotope's tabulated quadrupole moment Q (Stone, IAEA, INDC(NDS)-0833, 2021). A site's number counts its element's sites in the structure's order.", "The remaining notes are on the crystal's structure and ground state.", "The gap in r²SCAN is typically 20 to 30% too narrow, by our tests."], "structure": {"cell": {"a": 12.373, "b": 9.015, "c": 9.577, "beta": 95.33}, "sites": [["Cs", "4e", 0.0387, 0.1028, 0.237], ["Cs", "4e", 0.3538, 0.1184, 0.994], ["Ga", "4e", 0.3469, 0.649, 0.8555], ["P", "4e", 0.1888, 0.715, 0.5686], ["P", "4e", 0.2413, 0.0359, 0.5796], ["P", "4e", 0.4515, 0.5811, 0.1789], ["O", "4e", 0.073, 0.668, 0.5558], ["O", "4e", 0.1762, 0.1645, 0.6174], ["O", "4e", 0.1888, 0.6133, 0.1279], ["O", "4e", 0.2405, 0.7195, 0.4299], ["O", "4e", 0.2602, 0.6282, 0.6785], ["O", "4e", 0.2656, 0.0227, 0.4283], ["O", "4e", 0.356, 0.0444, 0.6735], ["O", "4e", 0.4319, 0.6818, 0.3012], ["O", "4e", 0.4429, 0.6574, 0.0378], ["O", "4e", 0.4454, 0.5047, 0.7816]], "relaxed_in": "r²SCAN", "starting_structure": "a measured one from the Crystallography Open Database"}, "values": {"sites": {"Cs1": {"Vzz_1e21_V_per_m2": -4.2, "asymmetry": 0.79, "isotope": "133Cs", "quadrupole_coupling_size_MHz": 0.348, "highest_NQR_line_MHz": 0.07}, "Cs2": {"Vzz_1e21_V_per_m2": 6.29, "asymmetry": 0.39, "isotope": "133Cs", "quadrupole_coupling_size_MHz": 0.522, "highest_NQR_line_MHz": 0.11}, "Ga": {"Vzz_1e21_V_per_m2": -1.29, "asymmetry": 0.54, "Vzz_axis": "at 85° to its shortest bond (to O)", "isotope": "69Ga", "quadrupole_coupling_size_MHz": 5.35, "highest_NQR_line_MHz": 2.8}, "P1": {"Vzz_1e21_V_per_m2": 7.67, "asymmetry": 0.55}, "P2": {"Vzz_1e21_V_per_m2": -7.18, "asymmetry": 0.51}, "P3": {"Vzz_1e21_V_per_m2": 5.97, "asymmetry": 0.14}, "O1": {"Vzz_1e21_V_per_m2": 7.62, "asymmetry": 0.25, "isotope": "17O", "quadrupole_coupling_size_MHz": 4.72, "highest_NQR_line_MHz": 1.4}, "O2": {"Vzz_1e21_V_per_m2": 7.31, "asymmetry": 0.05, "isotope": "17O", "quadrupole_coupling_size_MHz": 4.52, "highest_NQR_line_MHz": 1.36}, "O3": {"Vzz_1e21_V_per_m2": 12.9, "asymmetry": 0.36, "isotope": "17O", "quadrupole_coupling_size_MHz": 7.99, "highest_NQR_line_MHz": 2.34}, "O4": {"Vzz_1e21_V_per_m2": 10.1, "asymmetry": 0.47, "isotope": "17O", "quadrupole_coupling_size_MHz": 6.23, "highest_NQR_line_MHz": 1.8}, "O5": {"Vzz_1e21_V_per_m2": 10.7, "asymmetry": 0.42, "isotope": "17O", "quadrupole_coupling_size_MHz": 6.64, "highest_NQR_line_MHz": 1.93}, "O6": {"Vzz_1e21_V_per_m2": 8.56, "asymmetry": 0.5, "isotope": "17O", "quadrupole_coupling_size_MHz": 5.3, "highest_NQR_line_MHz": 1.52}, "O7": {"Vzz_1e21_V_per_m2": 12.2, "asymmetry": 0.57, "isotope": "17O", "quadrupole_coupling_size_MHz": 7.54, "highest_NQR_line_MHz": 2.14}, "O8": {"Vzz_1e21_V_per_m2": 10.5, "asymmetry": 0.14, "isotope": "17O", "quadrupole_coupling_size_MHz": 6.5, "highest_NQR_line_MHz": 1.94}, "O9": {"Vzz_1e21_V_per_m2": 9.81, "asymmetry": 0.38, "isotope": "17O", "quadrupole_coupling_size_MHz": 6.07, "highest_NQR_line_MHz": 1.77}, "O10": {"Vzz_1e21_V_per_m2": 10.3, "asymmetry": 0.1, "isotope": "17O", "quadrupole_coupling_size_MHz": 6.4, "highest_NQR_line_MHz": 1.92}}}, "ground_state": {"method": "r²SCAN", "program": "dft", "energy_above_hull_meV_per_atom": 0, "magnetic_order": "none"}, "notes_on_the_results": {"notes": ["By Löwdin's projections, Ga's p orbital along the axis of Vzz holds 0.42 electrons, and the two across it 0.42 each on average. These counts move charge from anions to cations, so they compare only between sites with like neighbours, and to about 0.03 electron. In our tests an imbalance of under 0.2 electron followed the gradient poorly."]}, "run_times": {"this_property": ["r²SCAN single point with electric field gradients (64 atoms, 36 k-points): 18 s on 16 vCPUs (AMD EPYC).", "r²SCAN single point (64 atoms, 36 k-points): 54 s on 16 vCPUs (AMD EPYC).", "Together these used 19 vCPU-minutes."]}}